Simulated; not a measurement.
{"fragment": "SiCl4", "formula": "SiCl4", "covered_by": "Cl*, 14 in the cell, or 10.3 a nm²", "face": "C54-TiSi₂(111)", "about": "Part of a network of reactions for the thermal atomic layer deposition of TiSi2 on itself. The slab was cut from the crystal at rev-vdW-DF2's lattice (a = 4.805, b = 8.267, c = 8.541 Å), and is 6.9 Å thick, with its lowest 42% of atoms held and Si outermost. In rev-vdW-DF2 it had the lowest surface energy of 26 endings of 9 low-index faces that aren't polar, each in its smallest cell, at chemical potentials midway between those of the film's equilibria with its two neighbouring solids. In rev-vdW-DF2's tests of this slab with Cl, CO and an adatom, a finer k-mesh than the energies' moved an energy of adsorption by up to 0.01 eV (1.1%), a wider cell (where the site was the same) by 0.006 eV (0.5%), and more held layers by 0.04 eV (3.5%), where the percentages are of those energies' mean size. The film is taken to be this form of the crystal, though it may grow in another, or be amorphous.", "method": "Plane-wave PAW DFT in our DFT code. rev-vdW-DF2 made the structures and vibrations, from starts that learned potentials proposed, and r²SCAN+rVV10, optB88-vdW and RPBE are single points on those structures. optB88-vdW is close kin to rev-vdW-DF2, so their agreement shows little. RPBE has no dispersion, so it binds large fragments too weakly, to the slab and to each other. A star marks what is adsorbed. Energies are electronic, with no zero-point energy unless they say so. PET-MAD ran with D3 dispersion. The slab is Ti24Si48, with its lowest 30 atoms held, in a cell of 1.36 nm² by 27.5 Å, with a dipole correction. Its k-mesh is 2×2 shifted for structures and 3×3 for energies, which are extrapolated from a Gaussian smearing of 0.2 eV. Each energy had a search for lower electronic states. rev-vdW-DF2's also tested for a magnet, and the other methods have spin only where it found one. In a bond or a structure the slab's atoms are marked (s) and the layer's (l), and z is from the slab's highest atom under the layer alone. Atoms count as bonded within 1.22 times the sum of their covalent radii plus 0.1 Å, and hollows of different stacking aren't told apart. Wavenumbers are with the slab held still, so by the reduced mass the stretch of a bond to one of its atoms is too low, by up to about half where that atom is much the lighter. The layer is held still too, so the stretch of a heavy atom's bond to one of its light atoms can be several times too low. The layer's copies are spectators, and whatever the equation names is added to them. Every structure has that same count, which stay whole on the slab but are arranged anew, and its energy is taken against the layer alone, as its own search arranged it, which needn't be the lowest way. What is added can squeeze the spectators into the rest of a small cell, which can cost more than on a wide face at this coverage. Only a metal atom that is added, bare or in a complex, may bond to spectators, and not if one of its ligands is their like. Any other bond to one counts as another species, and so as another step. Whether such a layer would form, or last at a process's temperature, isn't tested here.", "the_layer_alone_in_rev-vdW-DF2": {"copies_by_their_bonds": {"Cl to 1 Si and 1 Ti": 6, "Cl to 1 Si": 6, "Cl to 1 Si and 2 Ti": 2}, "it_rebuilds_the_face": "It moves atoms of the slab by up to about 1.6 Å."}, "known_errors": ["Against 9 binding energies of H, O and small molecules on Ru, Rh and Ir, derived from measurements, the mean absolute error was 0.33 eV (29% of the mean size) in rev-vdW-DF2, 0.49 (43%) in r²SCAN+rVV10, 0.33 (29%) in optB88-vdW and 0.29 (25%) in RPBE. In rev-vdW-DF2, all of them were too strong. RPBE's error is mostly that of NH₃ and two alkanes, which it binds too weakly or not at all. In rev-vdW-DF2, 7 differences between them of over 0.2 eV (0.61 on average) were 25% off, and 100% had the right sign. So rev-vdW-DF2 missed our pass mark (0.2 eV and 25%, with differences under 50% off and 85% right in sign). Trends between faces are barely tested. No measured case had a halogen, a precursor or a large ligand, or was on Mo or a compound.", "That check is of clean faces. Among spectators only two values were checked, water's binding among O on Ru and CO's barrier to burning among O on Rh (with 0.44 of a layer, against the measured 0.5), and the mean absolute error was 0.18 eV (20% of the mean size) in rev-vdW-DF2, 0.33 (37%) in r²SCAN+rVV10, 0.18 (21%) in optB88-vdW and 0.27 (30%) in RPBE. These are too few for a pass.", "A lower arrangement may exist. A fragment that is no step's reactant has seldom had such a start.", "Of 161 random states and tops on covered faces, a search twice as long from another seed found one lower by over 0.1 eV for 29 (18%), by 1.12 eV at most, and only a higher one for 25. It found one for 1 of the 2 that had none.", "In 14 random cases with no spin in the narrower cells, VASP's r²SCAN+rVV10 gave the saddles' heights over their two ends within 0.008 eV of this program's on average (1.0% of their mean size), and 0.04 eV at worst."], "search": "The learned potential PET-MAD relaxed 112 starts, and then 128 changes to the lowest. The starts brought the free molecule down onto the layer or into a hole in it, or took its poses from the clean face, so a lower form may lie behind a barrier. Some were set aside, as one of the slab's atoms left its site (22 starts). Another learned potential relaxed the lowest again. DFT relaxed 4 of the proposed structures.", "reaction": "SiCl4(g) → SiCl4*", "its_energy_eV": {"covered": {"rev-vdW-DF2": -0.41, "r²SCAN+rVV10": -0.42, "optB88-vdW": -0.57, "RPBE": 0.24, "range": "0.81 eV, 198% of their mean size (0.16 eV without RPBE)", "signs": "differ, but only by RPBE's"}, "clean": {"rev-vdW-DF2": -0.38, "r²SCAN+rVV10": -0.39, "optB88-vdW": -0.49, "RPBE": 0.21}}, "rise_from_the_clean_face_eV": {"rev-vdW-DF2": -0.03, "r²SCAN+rVV10": -0.03, "optB88-vdW": -0.08, "RPBE": 0.02, "range": "0.10 eV, of values near zero (0.05 eV without RPBE)", "signs": "too near zero to tell"}, "in_rev-vdW-DF2": {"bonded": "it lies clear of the slab", "bonded_on_the_clean_face": "no bond to the slab", "bonds_to_the_slab_Å": "none, and the nearest contact is 4.74 Å", "own_bonds_Å": {"Cl1–Si2": 2.03, "Si2–Cl3": 2.04, "Si2–Cl4": 2.04, "Si2–Cl5": 2.04}, "bader_charge_e": 0.0, "bader_charges_e": {"Cl1": -0.71, "Si2": 2.87, "Cl3": -0.72, "Cl4": -0.71, "Cl5": -0.72}, "work_function_eV": {"the_layer_alone": 5.46, "with_it": 5.41}, "wavenumbers_cm-1": "8 20 26 32 34 39 140 141 207 207 209 396 580 586 593", "to_the_nearest_spectators_Å": ["Cl3–Cl(l) 3.57", "Cl5–Cl(l) 3.61", "Cl5–Cl(l) 3.64"], "structure_Å": "Cl1 0.00 0.00 6.23; Si2 0.73 -0.31 4.35; Cl3 -0.46 -1.65 3.38; Cl4 2.63 -1.02 4.47; Cl5 0.73 1.46 3.33; Cl(l) -0.37 -1.57 -0.19; Cl(l) -0.58 4.47 1.84; Cl(l) 0.87 2.24 -0.22"}, "doubts": ["Some of these results are doubtful; see the notes after them."], "notes_on_the_results": {"doubts": ["SiCl4*, with the layer, moves an atom of the slab by about 2.17 Å, so it doesn't simply lie on the face as that was cut.", "In rev-vdW-DF2 1 of 4 starts of SiCl4* didn't stay as they were. The lowest of those moved an atom of the surface by 2.2 Å, 0.05 eV above the given state."]}, "run_times": ["a search for a fragment's layers with the learned potential PET-MAD (96 atoms): 2,036 s on 16 vCPUs (AMD EPYC).", "anneals by molecular dynamics, and relaxations with a learned potential, and not DFT (86 atoms): 77 s on one shared H100.", "relaxations with a learned potential, and not DFT, 2 runs (86 to 91 atoms): 1 to 2 s each on one shared H100.", "rev-vdW-DF2 relaxation of a slab in our DFT code, 9 runs (86 to 91 atoms): 74 to 361 s each on 16 vCPUs (AMD EPYC, Intel Xeon).", "rev-vdW-DF2 single point on a slab in our DFT code, with a search for lower electronic states, 6 runs (86 to 91 atoms): 29 to 324 s each on 16 vCPUs (AMD EPYC, Intel Xeon).", "a search for a fragment's poses with the learned potential PET-MAD (77 atoms): 697 s on 16 vCPUs (AMD EPYC).", "a search for a fragment's poses among spectators with the learned potential PET-MAD (91 atoms): 1,556 s on 16 vCPUs (Intel Xeon).", "r²SCAN+rVV10 single point on a slab in our DFT code, with a search for lower electronic states, 3 runs (86 to 91 atoms): 132 to 169 s each on 16 vCPUs (AMD EPYC).", "optB88-vdW single point on a slab in our DFT code, with a search for lower electronic states, 3 runs (86 to 91 atoms): 48 to 139 s each on 16 vCPUs (AMD EPYC, Intel Xeon).", "RPBE single point on a slab in our DFT code, with a search for lower electronic states, 3 runs (86 to 91 atoms): 45 to 56 s each on 16 vCPUs (AMD EPYC, Intel Xeon).", "rev-vdW-DF2 force constants of an adsorbate by finite differences in our DFT code (91 atoms): 649 s on 16 vCPUs (Intel Xeon)."]}